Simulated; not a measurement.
{"formula": "AsSeS", "space_group": "C2/m", "property": "Seebeck coefficient against doping and temperature", "of": {"carriers": "electrons"}, "method": {"name": "Boltzmann equation at a constant relaxation time, on r²SCAN's bands with spin–orbit coupling and without rVV10", "program": "The DFT code and BoltzTraP2 26.3.1", "known_error": "In our tests on 18 doped crystals with gaps under 1 eV in r²SCAN, it missed 76 measured coefficients by 24 μV/K in the median, and nine in ten by under 100."}, "notes": ["BoltzTraP2 interpolated the bands from 623 k-points that symmetry leaves distinct, and misses further points near the edges by about 2 meV.", "The undoped values hang on the gap, and the coefficient above all on the assumption that electrons and holes have the same relaxation time. At 300 K they hold only for a perfect crystal, since a real one's defects can outnumber so few carriers.", "Each mass is that of one parabolic band with as many electrons and the same conductivity or Seebeck coefficient. Those are of the electrons alone, and count the undoped crystal's own among them.", "The values without an axis are for grains of all orientations side by side. In so low a symmetry the axes are the conductivity's principal ones, which are found anew at each doping and temperature.", "While one sign of carrier conducts, the coefficient depends on how the relaxation time changes with energy, and not on its length. The second set of values has scattering in proportion to the density of states, which in doped crystals missed measurements by more, nearly always falling short, and sometimes had the wrong sign.", "Doping only moves the Fermi level in the static crystal's bands, which is crude at 10²¹ per cm³. Phonon drag and polarons are left out, and whether the crystal can be so doped or so heated isn't calculated."], "caution": "Some of these results are doubtful; see the notes after them.", "values": {"net_doping_per_cm3": [1e+18, 1e+19, 1e+20, 1e+21], "seebeck_coefficient_microvolt_per_K": {"300 K": [-414, -226, -81, -30], "600 K": [-72, -257, -148, -54], "900 K": [-34, -91, -185, -73]}, "seebeck_coefficient_with_scattering_by_density_of_states_microvolt_per_K": {"300 K": [-359, -174, -49, -20], "600 K": [-298, -248, -95, -38], "900 K": [-218, -213, -132, -51]}, "seebeck_coefficient_by_axis_microvolt_per_K": {"best conducting": {"300 K": [-419, -229, -84, -31], "600 K": [-353, -312, -152, -55], "900 K": [-279, -280, -203, -74]}, "second": {"300 K": [-402, -215, -71, -12], "600 K": [173, -159, -129, -24], "900 K": [328, 126, -131, -39]}, "third": {"300 K": [-400, -219, -75, -43], "600 K": [363, -36, -132, -72], "900 K": [187, 278, -102, -97]}}, "conductivity_over_relaxation_time_1e18_per_ohm_m_s": {"300 K": [0.075, 0.74, 7.1, 64], "600 K": [0.42, 0.84, 7.0, 64], "900 K": [2.3, 2.4, 7.2, 63]}, "conductivity_over_relaxation_time_by_axis_1e18_per_ohm_m_s": {"best conducting": {"300 K": [0.17, 1.7, 17, 170], "600 K": [0.69, 1.8, 17, 160], "900 K": [3.7, 4.4, 17, 160]}, "second": {"300 K": [0.037, 0.36, 3.0, 15], "600 K": [0.29, 0.41, 2.8, 15], "900 K": [1.6, 1.5, 2.8, 14]}, "third": {"300 K": [0.021, 0.2, 1.8, 12], "600 K": [0.29, 0.27, 1.7, 13], "900 K": [1.5, 1.4, 1.8, 13]}}, "undoped_seebeck_coefficient_microvolt_per_K": {"300 K": -61, "600 K": -18, "900 K": -26}, "undoped_seebeck_coefficient_with_scattering_by_density_of_states_microvolt_per_K": {"300 K": -527, "600 K": -298, "900 K": -218}, "undoped_seebeck_coefficient_by_axis_microvolt_per_K": {"best conducting": {"300 K": -595, "600 K": -348, "900 K": -278}, "second": {"300 K": 287, "600 K": 402, "900 K": 332}, "third": {"300 K": 554, "600 K": 225, "900 K": 194}}, "undoped_conductivity_over_relaxation_time_1e18_per_ohm_m_s": {"300 K": 0.005, "600 K": 0.41, "900 K": 2.2}, "undoped_conductivity_over_relaxation_time_by_axis_1e18_per_ohm_m_s": {"best conducting": {"300 K": 0.0071, "600 K": 0.61, "900 K": 3.6}, "second": {"300 K": 0.004, "600 K": 0.31, "900 K": 1.6}, "third": {"300 K": 0.0039, "600 K": 0.3, "900 K": 1.5}}, "undoped_carriers_of_each_sign_per_cm3": {"300 K": 4e+16, "600 K": 3.5e+18, "900 K": 2.1e+19}, "fermi_level_above_the_conduction_band_bottom_eV": {"300 K": [-0.06, 0.01, 0.13, 0.48], "600 K": [-0.1, -0.05, 0.11, 0.48], "900 K": [-0.07, -0.05, 0.08, 0.47]}, "conductivity_mass_in_electron_masses": {"300 K": [0.38, 0.38, 0.4, 0.44], "600 K": [0.39, 0.39, 0.4, 0.44], "900 K": [0.4, 0.4, 0.41, 0.45]}, "seebeck_mass_in_electron_masses": {"300 K": [0.55, 0.55, 0.61, 1.0], "600 K": [0.6, 0.6, 0.64, 0.92], "900 K": [0.66, 0.66, 0.69, 0.84]}, "highest_power_factor_over_relaxation_time_1e10_W_per_m_K2_s": {"300 K": 6.2, "600 K": 20, "900 K": 38}, "doping_at_that_power_factor_per_cm3": {"300 K": 9e+20, "600 K": 7e+20, "900 K": 6e+20}, "seebeck_coefficient_at_that_power_factor_microvolt_per_K": {"300 K": -33, "600 K": -65, "900 K": -98}, "with_a_coefficient_of_at_least_100_microvolt_per_K": {"highest_power_factor_over_relaxation_time_1e10_W_per_m_K2_s": {"300 K": 4.8, "600 K": 17, "900 K": 38}, "doping_at_that_power_factor_per_cm3": {"300 K": 5e+19, "600 K": 2e+20, "900 K": 6e+20}, "seebeck_coefficient_at_that_power_factor_microvolt_per_K": {"300 K": -111, "600 K": -101, "900 K": -102}}, "gap_of_these_bands_eV": 0.34}, "structure": {"cell": {"a": 10.626, "b": 3.781, "c": 8.668, "beta": 128.7}, "sites": [["As", "4i", 0.2349, 0, 0.1699], ["Se", "4i", 0.4345, 0, 0.1259], ["S", "4i", 0.1203, 0, 0.5642]], "relaxed_in": "r²SCAN+rVV10", "starting_structure": "a calculated one from the Alexandria database"}, "ground_state": {"method": "r²SCAN+rVV10", "program": "dft", "energy_above_hull_meV_per_atom": 110, "magnetic_order": "none"}, "notes_on_the_results": {"notes": ["The undoped crystal's own electrons and holes change the coefficient by 10 μV/K or more up to 10¹⁹ per cm³ at 600 K and up to 10²⁰ at 900 K, and the second set's often at heavier doping and lower temperature too. Those values hang on the gap, and on giving electrons and holes the same relaxation time. r²SCAN usually makes a gap too narrow. HSE06 gives these bands a gap of 0.69 eV.", "The bands have a gap of 0.34 eV, against a gap of 0.35 eV without spin–orbit coupling.", "Within 0.3 eV of their bottom, the conduction bands have minima at the zone-boundary point k = (1, 0, −0.5) (one valley). Here k is in the reciprocal axes of the conventional cell. Valleys with a barrier of under 15 meV between them count as one.", "The highest power factor is sought among the dopings of 10¹⁷ to 10²¹ per cm³ that give the coefficient the carriers' own sign, and leave the Fermi level within 0.5 eV of the gap. At 300, 600 and 900 K its coefficient is under 100 μV/K in size, so the carriers' own conduction of heat would leave a poor thermoelectric.", "The remaining notes are on the crystal's structure and ground state.", "In r²SCAN+rVV10, a gap as narrow as this crystal's is often half the real one, or less."]}, "run_times": {"this_property": ["r²SCAN single point, 2 runs (6 atoms): 6 s (72 k-points) and 7 s (300 k-points) on 4 vCPUs.", "r²SCAN single point with band energies, 3 runs (6 atoms, 180 k-points): from 7 s (bands at 75 k-points) to 36 s (bands at 272 k-points) on 4 vCPUs, summing to 52 s.", "r²SCAN+SOC single point with band energies, 3 runs (6 atoms, 160 k-points): from 9 s (bands at 86 k-points) to 26 s (bands at 264 k-points) on 16 vCPUs, summing to 53 s.", "BoltzTraP2, band interpolation and Boltzmann transport (6 atoms, 5 bands, 623 irreducible k-points): 8 s on 4 vCPUs (AMD EPYC).", "BoltzTraP2, band interpolation and search for valleys (6 atoms, 5 bands, 623 irreducible k-points): 7 s on 4 vCPUs (AMD EPYC).", "Together these used 19 vCPU-minutes."]}}